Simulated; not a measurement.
{"material": "amorphous SiO₂/largely crystalline HfO₂ with an oxide layer of Pm, at 10.9×10¹⁴ cations/cm²", "family": "thinner and thicker dipole layers between amorphous silica and largely crystalline hafnia", "design": {"dopant": "Pm", "codopant": null, "share": 50, "cations": 12}, "added_cations_1e14_per_cm2": {"Pm": 10.88}, "method": "Learned potentials made this structure. NEP89 quenched the two films, and PET-MAD relaxed them, and then, with every mass set to 25 u, melted the middle of the stack at 5000 K, held it at 3200 K for 4.5 ps, cooled it to 1400 K in 9 ps and then to 100 K, and relaxed it. r²SCAN in our DFT code at 500 eV (PAW, Γ point, dipole correction) then relaxed it for up to 12 steps, towards 0.12 eV/Å. Atoms tagged 0 stayed where the potentials put them, and those tagged 2 moved as one body. The undoped stacks' and crystalline oxides' values were calculated beforehand in our DFT code, with the same PAW files. A threshold shift is the vacuum step of a blank, which is the same stack with a layer of HfO₂, less this stack's. The learned potential is poor for open 4f shells, so it melted La in place of Pm, and only the DFT relaxation tells the two apart. There Pm is trivalent, with its 4f electrons held in the core, so their levels are left out of the gap. The blank's layer has as many cations as this one. What HSE06 adds to the blank is taken from a blank with eight. No cell was tested for whether bonds still join the silica to the hafnia.", "check_against_measurements": "At this dose the method failed its check. With La, Al and Y, mean shifts from the blank were 0.37 V off, where predicting no shift gives 0.29, though the three came out in the measured order. From the stack with no layer, which wasn't the check's zero, they were 0.20 V off. The measured values were interpolated or scaled from other doses, and the other elements and quantities are unchecked at this one. No measured shift was compared for Pm.", "limits": "There is no silicon channel, gate metal or fixed charge, and the layer was put at the interface by hand. The potentials have no explicit long-range electrostatics. PET-MAD's energies favour large dipoles more than r²SCAN's do, so it probably exaggerates differences between layers. The slab's free faces can set its gap. The melt's height is fixed by an assumed volume for each oxide, which the added thickness mostly repeats.", "note": "This is one small glass. Its step scatters from glass to glass by 0.6 to 1.2 V, depending on the layer, so only the mean of many is a prediction. A state's shares are as our DFT code divides it among the atoms, and another division would give other shares.", "caution": "Some of these results are doubtful; see the notes after them.", "zero_of_the_shifts": "The blank only adds HfO₂ to HfO₂, which should shift nothing, yet its vacuum step lies 0.41 ± 0.05 V from that of the stack with no layer, for an unknown cause. So the zero of these shifts is unsure by about that much, and those from the blank were mostly more negative than the measured ones.", "threshold_shift_of_all_cells_V": {"mean": -0.833, "standard_error": 0.078, "cells": 128, "mean_from_the_stack_with_no_layer": -0.423}, "r2SCAN": {"vacuum_step_hafnia_less_silica_eV": -0.52, "slab_gap_eV": 4.019, "highest_filled_state_shares": {"O": 0.93, "Si": 0.01, "Hf": 0.0, "Pm": 0.06}, "lowest_empty_state_shares": {"O": 0.58, "Si": 0.13, "Hf": 0.01, "Pm": 0.28}, "threshold_shift_V": 0.426, "largest_force_left_eV_per_angstrom": 0.072, "dopants": {"Pm": {"effective_coordination_number": 5.39, "oxygen_bond_angstrom": 2.377, "share_of_its_oxygens_on_Si": 0.55, "share_of_its_oxygens_on_Hf": 0.45}}, "Si_O_Si_bridges": 38, "oxygens_on_one_Si": 20, "O_O_bonds": 0}, "HSE06_on_that_structure": {"vacuum_step_hafnia_less_silica_eV": -0.605, "slab_gap_eV": 5.022}, "structure_from_the_learned_potentials": {"cell_angstrom": [10.5, 10.5, 31.0], "elements": "O O O O Si O O Si O O O Si O O Si O O Si O O O O O O O O O O Si O Si O Si O O Si O Si O O O O Si O Si O O Si O O Si Si Si O O Si O O O O O Si Si O Si Si O Si Si Si O O O O O O O O O O O Hf Hf O Hf Hf O O O O O O O O O O O O O Hf O Hf O Hf O O O Hf O O O O Hf O O O O O Hf O Hf O Hf Hf Hf Hf Hf Hf Hf Hf O O O Hf Hf O O Hf O O O Hf O Hf Pm Pm O O O Pm Pm Pm O O O O Pm O O O O O O O O O O Pm Pm Pm Pm Pm O Pm", "tags": "101111010100111100110011010010011000100010010101010101110000000101001001112111112221212111222121222222121211122211112212112111112122122222221112111111111111111111111111111111", "positions_angstrom": [[0.981, 1.835, 10.089], [8.316, 8.392, 5.581], [6.654, 8.732, 15.478], [1.63, 0.452, 17.427], [10.009, 2.272, 10.656], [7.217, 6.112, 12.568], [6.318, 6.711, 5.402], [4.627, 3.416, 10.335], [1.421, 1.264, 5.656], [5.659, 0.291, 10.797], [6.534, 1.057, 6.081], [5.37, 5.598, 6.094], [3.604, 9.307, 10.914], [4.417, 4.965, 9.613], [1.907, 6.617, 12.635], [9.044, 1.017, 10.672], [9.181, 1.003, 5.722], [1.27, 0.757, 8.953], [0.577, 7.095, 13.589], [5.889, 8.584, 12.112], [0.269, 9.429, 5.857], [5.67, 9.144, 5.889], [4.78, 5.134, 15.699], [3.236, 7.456, 9.184], [2.613, 5.385, 7.697], [8.99, 5.985, 10.346], [7.86, 4.992, 8.258], [8.038, 2.604, 7.439], [8.927, 6.166, 16.759], [3.978, 0.631, 5.857], [2.709, 4.539, 6.313], [9.454, 3.526, 9.818], [2.424, 8.515, 10.195], [3.137, 3.019, 6.61], [5.168, 0.045, 8.154], [8.206, 8.943, 8.481], [1.456, 9.678, 9.556], [0.126, 0.5, 6.24], [1.202, 4.577, 5.721], [2.591, 0.856, 8.026], [4.548, 3.696, 11.895], [9.595, 8.329, 7.903], [6.825, 8.054, 6.164], [3.687, 2.259, 15.603], [2.78, 1.459, 6.525], [5.968, 2.635, 9.58], [8.992, 4.563, 5.919], [10.236, 2.302, 13.726], [10.44, 6.802, 5.928], [4.313, 10.479, 13.207], [10.389, 5.257, 6.401], [3.749, 5.112, 16.955], [3.793, 6.082, 8.538], [9.473, 3.608, 14.393], [3.77, 2.025, 9.893], [4.799, 9.796, 11.871], [3.939, 5.173, 5.425], [8.042, 10.459, 7.916], [7.034, 8.044, 7.792], [0.086, 0.824, 7.852], [4.993, 6.322, 7.495], [9.786, 8.22, 6.287], [7.77, 4.099, 6.909], [7.999, 8.754, 10.058], [9.235, 4.966, 9.128], [5.148, 1.158, 9.486], [6.305, 4.276, 6.25], [5.329, 0.082, 6.531], [10.244, 8.179, 14.501], [7.97, 1.132, 6.804], [10.423, 5.112, 8.036], [1.688, 7.566, 11.29], [9.747, 1.949, 16.633], [10.032, 5.359, 19.889], [5.78, 7.126, 25.544], [9.826, 7.033, 21.939], [10.011, 3.612, 21.872], [6.848, 10.368, 20.917], [4.301, 0.133, 17.705], [4.714, 5.441, 19.99], [8.542, 1.875, 23.781], [1.822, 8.872, 25.17], [4.408, 0.123, 24.07], [4.468, 8.746, 19.786], [9.656, 3.625, 24.07], [8.785, 3.644, 19.939], [5.82, 5.369, 23.588], [3.799, 6.529, 17.818], [2.351, 2.014, 19.568], [6.945, 7.489, 20.986], [8.222, 7.121, 25.596], [2.97, 0.122, 25.594], [3.293, 5.373, 23.782], [5.028, 2.18, 19.768], [0.529, 7.124, 25.542], [4.907, 3.654, 21.891], [5.78, 3.622, 25.545], [0.572, 8.871, 23.585], [2.97, 3.622, 25.598], [1.822, 5.372, 25.17], [8.221, 0.122, 25.594], [7.074, 8.871, 25.171], [3.713, 8.52, 15.86], [1.822, 1.87, 25.17], [4.526, 7.13, 21.938], [0.57, 5.373, 23.584], [9.971, 0.191, 21.914], [3.265, 7.007, 19.922], [7.723, 2.28, 20.903], [3.293, 1.874, 23.781], [8.544, 8.872, 23.781], [8.542, 5.374, 23.78], [8.711, 6.92, 20.132], [9.709, 8.708, 19.947], [1.826, 7.242, 21.363], [1.756, 10.399, 20.856], [8.221, 3.624, 25.597], [5.82, 1.864, 23.588], [5.91, 5.592, 21.512], [0.57, 1.864, 23.586], [8.448, 3.435, 16.274], [2.105, 8.41, 18.817], [7.073, 1.871, 25.172], [5.56, 8.961, 21.452], [2.715, 10.433, 18.947], [0.847, 5.276, 21.431], [0.888, 1.854, 21.327], [5.918, 1.692, 21.45], [4.407, 3.624, 24.074], [3.562, 3.633, 20.148], [2.97, 7.122, 25.595], [5.821, 8.87, 23.587], [10.249, 2.173, 19.66], [9.658, 0.123, 24.069], [7.073, 5.372, 25.172], [3.293, 8.872, 23.78], [0.53, 3.624, 25.54], [4.408, 7.124, 24.071], [5.78, 0.124, 25.543], [0.529, 0.123, 25.542], [2.079, 3.522, 21.656], [0.54, 8.882, 21.458], [7.614, 5.116, 20.669], [9.658, 7.123, 24.068], [1.869, 7.508, 16.666], [5.46, 2.124, 17.352], [10.22, 2.897, 12.149], [8.973, 8.706, 13.702], [3.335, 6.661, 13.356], [3.219, 3.863, 13.938], [9.451, 5.292, 12.711], [8.382, 0.025, 15.763], [9.807, 7.28, 15.858], [2.256, 5.024, 16.262], [1.429, 5.089, 12.445], [7.267, 10.397, 17.792], [5.573, 8.695, 17.48], [2.184, 5.222, 19.812], [0.759, 9.236, 15.138], [7.79, 5.49, 15.812], [4.561, 0.177, 21.997], [3.822, 3.84, 17.991], [1.26, 2.17, 14.248], [7.127, 2.035, 15.7], [9.884, 4.875, 17.103], [8.358, 6.92, 18.094], [9.28, 1.0, 13.7], [8.642, 0.313, 19.605], [5.664, 7.077, 14.296], [6.711, 6.768, 10.592], [8.029, 10.151, 12.044], [2.881, 0.174, 15.136], [7.765, 3.284, 18.222], [1.234, 2.808, 17.387]]}, "structure_after_r2SCAN": {"cell_angstrom": [10.5, 10.5, 31.0], "elements": "O O O O Si O O Si O O O Si O O Si O O Si O O O O O O O O O O Si O Si O Si O O Si O Si O O O O Si O Si O O Si O O Si Si Si O O Si O O O O O Si Si O Si Si O Si Si Si O O O O O O O O O O O Hf Hf O Hf Hf O O O O O O O O O O O O O Hf O Hf O Hf O O O Hf O O O O Hf O O O O O Hf O Hf O Hf Hf Hf Hf Hf Hf Hf Hf O O O Hf Hf O O Hf O O O Hf O Hf Pm Pm O O O Pm Pm Pm O O O O Pm O O O O O O O O O O Pm Pm Pm Pm Pm O Pm", "tags": "101111010100111100110011010010011000100010010101010101110000000101001001112111112221212111222121222222121211122211112212112111112122122222221112111111111111111111111111111111", "positions_angstrom": [[1.022, 1.88, 10.049], [8.316, 8.392, 5.581], [6.676, 8.921, 15.085], [1.554, 0.748, 16.922], [10.014, 2.285, 10.545], [7.202, 6.142, 12.408], [6.318, 6.711, 5.402], [4.671, 3.427, 10.288], [1.421, 1.264, 5.656], [5.765, 0.313, 10.726], [6.534, 1.057, 6.081], [5.37, 5.598, 6.094], [3.626, 9.419, 10.758], [4.442, 4.979, 9.593], [1.9, 6.644, 12.45], [9.113, 0.984, 10.529], [9.181, 1.003, 5.722], [1.27, 0.757, 8.953], [0.562, 7.134, 13.377], [5.867, 8.566, 11.947], [0.269, 9.429, 5.857], [5.67, 9.144, 5.889], [4.837, 5.334, 15.246], [3.274, 7.491, 9.122], [2.613, 5.385, 7.697], [9.008, 5.977, 10.344], [7.86, 4.992, 8.258], [8.038, 2.604, 7.439], [8.917, 6.38, 16.312], [3.978, 0.631, 5.857], [2.709, 4.539, 6.313], [9.408, 3.477, 9.674], [2.452, 8.567, 10.1], [3.137, 3.019, 6.61], [5.168, 0.045, 8.154], [8.206, 8.943, 8.481], [1.424, 9.686, 9.506], [0.126, 0.5, 6.24], [1.202, 4.577, 5.721], [2.591, 0.856, 8.026], [4.608, 3.718, 11.838], [9.595, 8.329, 7.903], [6.825, 8.054, 6.164], [3.585, 2.575, 15.254], [2.78, 1.459, 6.525], [5.994, 2.662, 9.504], [8.992, 4.563, 5.919], [10.18, 2.379, 13.527], [10.44, 6.802, 5.928], [4.362, 10.586, 13.038], [10.389, 5.257, 6.401], [3.766, 5.457, 16.468], [3.793, 6.082, 8.538], [9.469, 3.725, 14.158], [3.813, 2.028, 9.88], [4.826, 9.828, 11.749], [3.939, 5.173, 5.425], [8.042, 10.459, 7.916], [7.034, 8.044, 7.792], [0.086, 0.824, 7.852], [4.993, 6.322, 7.495], [9.786, 8.22, 6.287], [7.77, 4.099, 6.909], [8.019, 8.743, 10.051], [9.235, 4.966, 9.128], [5.187, 1.181, 9.448], [6.305, 4.276, 6.25], [5.329, 0.082, 6.531], [10.304, 8.356, 14.189], [7.97, 1.132, 6.804], [10.423, 5.112, 8.036], [1.688, 7.624, 11.152], [9.463, 2.083, 16.357], [10.004, 5.888, 19.284], [5.737, 7.607, 24.897], [9.752, 7.551, 21.313], [9.957, 4.077, 21.201], [6.887, 10.83, 20.422], [4.195, 0.476, 17.032], [4.677, 5.86, 19.402], [8.5, 2.356, 23.135], [1.78, 9.353, 24.523], [4.366, 0.604, 23.424], [4.394, 9.254, 19.181], [9.614, 4.106, 23.424], [8.74, 4.156, 19.213], [5.778, 5.851, 22.941], [3.874, 6.906, 17.26], [2.25, 2.442, 18.934], [6.848, 7.933, 20.304], [8.179, 7.602, 24.949], [2.928, 0.604, 24.948], [3.251, 5.854, 23.136], [4.9, 2.482, 19.195], [0.487, 7.606, 24.895], [4.887, 4.098, 21.258], [5.737, 4.103, 24.899], [0.53, 9.352, 22.938], [2.928, 4.103, 24.951], [1.779, 5.853, 24.523], [8.179, 0.603, 24.947], [7.032, 9.353, 24.524], [3.712, 8.823, 15.389], [1.78, 2.352, 24.523], [4.475, 7.607, 21.294], [0.528, 5.854, 22.937], [9.91, 0.677, 21.254], [3.239, 7.44, 19.4], [7.699, 2.755, 20.194], [3.251, 2.355, 23.135], [8.502, 9.353, 23.134], [8.499, 5.855, 23.133], [8.643, 7.408, 19.527], [9.604, 9.216, 19.289], [1.756, 7.71, 20.768], [1.71, 10.834, 20.269], [8.178, 4.105, 24.951], [5.778, 2.346, 22.941], [5.889, 6.055, 20.874], [0.527, 2.345, 22.939], [8.254, 3.597, 15.857], [2.084, 8.784, 18.234], [7.03, 2.352, 24.525], [5.537, 9.454, 20.826], [2.704, 10.804, 18.425], [0.8, 5.737, 20.8], [0.807, 2.324, 20.675], [5.927, 2.152, 20.831], [4.365, 4.105, 23.427], [3.521, 4.041, 19.569], [2.928, 7.603, 24.949], [5.779, 9.352, 22.941], [10.175, 2.641, 18.988], [9.616, 0.605, 23.422], [7.031, 5.854, 24.525], [3.251, 9.354, 23.134], [0.488, 4.106, 24.893], [4.366, 7.606, 23.424], [5.738, 0.605, 24.897], [0.487, 0.604, 24.895], [2.023, 3.958, 21.042], [0.444, 9.35, 20.813], [7.621, 5.569, 20.11], [9.616, 7.604, 23.422], [1.934, 7.782, 16.188], [5.292, 2.452, 16.855], [10.2, 2.998, 11.987], [9.018, 8.814, 13.383], [3.362, 6.665, 13.102], [3.22, 4.129, 13.665], [9.421, 5.426, 12.666], [8.12, 0.244, 15.422], [9.932, 7.519, 15.608], [2.272, 5.399, 15.773], [1.404, 5.124, 12.274], [7.106, 10.69, 17.409], [5.398, 9.051, 16.949], [2.167, 5.682, 19.236], [0.904, 9.4, 14.671], [7.93, 5.783, 15.156], [4.526, 0.646, 21.36], [3.842, 4.209, 17.494], [1.158, 2.248, 14.155], [6.946, 2.239, 15.234], [9.703, 5.006, 16.803], [8.194, 7.154, 17.542], [9.175, 1.112, 13.465], [8.574, 0.821, 19.028], [5.804, 7.146, 14.004], [6.771, 6.81, 10.462], [8.021, 10.217, 11.878], [2.87, 0.432, 14.821], [7.431, 3.702, 17.684], [1.086, 2.958, 16.826]]}, "notes_on_the_results": {"known_limit": "Where our DFT code holds a lanthanide's 4f shell in the core, it uses pslibrary's PAW files with an added f projector. That projector was set by agreement with VASP, so a repeat in VASP isn't wholly independent. "}, "run_times": ["melt and quench of 2 cells with the learned potential PET-MAD, 64 runs (174 atoms): 4,081 to 6,000 s each on 4 vCPUs (AMD EPYC).", "r²SCAN relaxation in our DFT code, 128 runs (174 atoms): 169 to 997 s each on 16 vCPUs (AMD EPYC, Intel Xeon).", "HSE06 single point in our DFT code, 4 runs (174 atoms): 548 to 1,548 s each on 16 vCPUs (AMD EPYC, Intel Xeon)."]}